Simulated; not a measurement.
{"formula": "C12H8CuMo3N4O11", "space_group": "P-1", "property": "refractive index and optical absorption", "method": {"name": "r²SCAN+rVV10 by independent particles, moved to HSE06's gap, without excitons, local fields, phonons or spin–orbit coupling", "program": "dft", "known_error": "We have no test on magnets, and in our tests on 54 other crystals with direct gaps over 1.2 eV, it missed the refractive index measured below the gap by 3% on average."}, "notes": ["The onsets share the error of HSE06's gap. In our tests on nine magnetic oxides of copper, HSE06's gap was always wider than the measured one, by 1.4 eV on average.", "Coordinates of k are in the reciprocal axes of the conventional cell.", "The remaining notes are on the crystal's structure and ground state.", "r²SCAN binds monovalent Cu in oxides too weakly against divalent Cu and the metal, by about 0.1 eV for each Cu atom in our test against measurement. So it makes Cu₂O unstable against CuO and Cu, though the real one is stable.", "Without a U, the gap in r²SCAN+rVV10 of a compound with moments on an open d shell can be several times too narrow.", "r²SCAN+rVV10 can choose the wrong magnetic order, or give one to a crystal that really has none."], "caution": "Some of these results are doubtful; see the notes after them.", "structure": {"cell": {"a": 8.21, "b": 9.035, "c": 13.191, "alpha": 109.46, "beta": 93.36, "gamma": 110.21}, "sites": [["Cu", "2i", 0.0456, 0.082, 0.3169], ["Mo", "2i", 0.0456, 0.2719, 0.6097], ["Mo", "2i", 0.0482, 0.3335, 0.9411], ["Mo", "2i", 0.0973, 0.4006, 0.1984], ["C", "2i", 0.3, 0.0794, 0.8253], ["C", "2i", 0.3119, 0.0473, 0.6449], ["C", "2i", 0.3315, 0.6877, 0.6623], ["C", "2i", 0.3677, 0.1876, 0.2408], ["C", "2i", 0.3963, 0.7576, 0.8635], ["C", "2i", 0.3962, 0.6789, 0.5667], ["C", "2i", 0.4223, 0.26, 0.4283], ["C", "2i", 0.4173, 0.8391, 0.2276], ["C", "2i", 0.4272, 0.8055, 0.0351], ["C", "2i", 0.452, 0.7508, 0.7605], ["C", "2i", 0.4841, 0.1467, 0.8541], ["C", "2i", 0.4949, 0.1111, 0.667], ["O", "2i", 0.0194, 0.2713, 0.4779], ["O", "2i", 0.0244, 0.2409, 0.2516], ["O", "2i", 0.0363, 0.5721, 0.3018], ["O", "2i", 0.0532, 0.8607, 0.1674], ["O", "2i", 0.0616, 0.5293, 0.0958], ["O", "2i", 0.0738, 0.9386, 0.3966], ["O", "2i", 0.0817, 0.2512, 0.0535], ["O", "2i", 0.2568, 0.4154, 0.92], ["O", "2i", 0.2664, 0.3332, 0.6568], ["O", "2i", 0.3189, 0.4901, 0.2429], ["O", "2i", 0.479, 0.191, 0.0459], ["N", "2i", 0.2172, 0.0301, 0.7224], ["N", "2i", 0.2394, 0.7268, 0.8876], ["N", "2i", 0.2594, 0.759, 0.998], ["N", "2i", 0.3072, 0.1905, 0.3328], ["H", "2i", 0.1906, 0.6479, 0.6606], ["H", "2i", 0.217, 0.0611, 0.8846], ["H", "2i", 0.2373, 0.0078, 0.5635], ["H", "2i", 0.2693, 0.1315, 0.166], ["H", "2i", 0.2748, 0.791, 0.2087], ["H", "2i", 0.3065, 0.6247, 0.4883], ["H", "2i", 0.3669, 0.2655, 0.5015], ["H", "2i", 0.4323, 0.8772, 0.3977]], "relaxed_in": "r²SCAN+rVV10", "starting_structure": "a measured one from the Crystallography Open Database"}, "values": {"refractive_index_at_long_wavelengths": 1.93, "electronic_permittivity": 3.72, "refractive_index_at_589_nm": 1.97, "refractive_index_at_589_nm_by_polarisation": {"at 16° from b": 1.8, "nearly perpendicular to the bc plane": 2.02, "at 8° from c": 2.09}, "birefringence_at_long_wavelengths": 0.262, "birefringence_at_589_nm": 0.286, "abbe_number": 29, "onset_of_direct_absorption_at_1_per_μm_eV": 4.02, "onset_above_band_gap_eV": 0.28, "onset_of_direct_absorption_at_10_per_μm_eV": 5.38, "direct_absorption_at_589_nm_per_μm": 0, "efficiency_of_an_ideal_solar_cell_0.5_μm_thick_by_direct_absorption_percent": 0.0}, "ground_state": {"method": "r²SCAN+rVV10", "program": "dft", "energy_above_hull_meV_per_atom": 223, "magnetic_order": "antiferromagnetic"}, "notes_on_the_results": {"notes": ["Every transition is moved up by 2.15 eV, which makes the least direct gap 3.75 eV, as in HSE06. That is also its band gap.", "The transition across r²SCAN+rVV10's least direct gap, at the zone-boundary point k = (0.5, −0.5, 0), is forbidden or nearly so: its Kane energy 2|p|²/m is under 0.01 eV. The first transition at that point whose mean Kane energy is 1 eV or more lies 1.75 eV higher.", "Some polarisation reaches 1 per μm at 4.01 eV, but from 4.34 to 4.54 eV none does, and only at 4.58 eV do they all. The first polarisation lies at 16° from c and the last at 10° from a, 90° apart. In between, the strongest absorption falls back to 0.00 per μm, at 4.42 eV.", "Up to 11 eV, the mean ε₂, smoothed by 0.1 eV, has peaks of 5.6 at 5.5 eV and 5.6 at 6.6 eV.", "The shift exceeds the gap that it corrects, so the strength of the absorption near the edge is uncertain. Where that absorption is strong, the index is uncertain too, even at long wavelengths. In a magnet one shift for all transitions is crude, and those within an ion's own shell, which colour many such crystals, are missing. Local fields would lower the index and the absorption most for light polarised perpendicular to its layers. In our tests on four layered semiconductors, that index less the one within the layers was 0.2 to 0.6 too high, so a large birefringence may be half the real one, and a small one many times too small or of the wrong sign.", "A weaker band lies below the main absorption, and the onset at 1 per μm may be either's."]}, "run_times": {"this_property": ["HSE06 single point with band energies (78 atoms, 8 k-points, bands at 5 k-points, spin-polarised): 2.7 min on 32 vCPUs (AMD EPYC).", "r²SCAN+rVV10 single point with independent-particle optics (78 atoms, 60 k-points, 431 bands, k·p interpolation between the k-points, spin-polarised): 8.5 min on 16 vCPUs (AMD EPYC).", "r²SCAN+rVV10 single point with independent-particle optics (78 atoms, 60 k-points, 1 k-point for the optics, 133 empty bands, spin-polarised): 12 min on 16 vCPUs (AMD EPYC).", "Together these used 7.0 vCPU-hours."]}}